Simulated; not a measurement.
{"formula": "C28H36N12", "space_group": "P-1", "property": "relaxed structure and formation energy", "method": {"name": "r²SCAN+rVV10", "program": "dft", "known_error": "On molecular and organic crystals with hydrogen in our tests, none with a Hubbard U, it put 14 formation energies 0.1 eV per atom below their measured enthalpies, and made volumes 5% too small, on average. Its competing phases and elements may have used any of our builds. Put on one zero, their energies agreed within 0.13 meV per atom in nine of ten, but about one magnetic run in fifty ended in another state."}, "notes": ["The hull is built from a list of measured and predicted phases of these elements, in the same method. Most of those were relaxed by a learned potential and then loosely by DFT, which in a few left the potential's cell as it was.", "The formation energy leaves out zero-point energy, which matters with so much hydrogen.", "The cohesive energy is relative to free atoms, and not to free molecules.", "An organic compound can lie far above the hull and still keep, since its bonds change only over high barriers.", "The groups are judged by their atoms' distances, and leave out bonds to metals.", "A label such as C1 counts that element's sites, in the structure's order.", "The formation energy is relative to graphite, H₂ molecules and N₂ molecules.", "Our list of phases has no other structure of this formula, so none was compared.", "In a crystal of molecules, the gap in r²SCAN+rVV10 was typically 35 to 45% narrower than by G₀W₀ in our tests."], "values": {"formation_energy_eV_per_atom": 0.037, "energy_above_hull_meV_per_atom": 267, "cohesive_energy_eV_per_atom": 4.67, "band_gap_eV": 2.37, "gap_is_direct": false, "least_direct_gap_eV": 2.38, "density_g_per_cm3": 1.34, "volume_Å3_per_atom": 8.8, "magnetic_order": "none", "covalent_groups_of_non_metals_per_formula_unit": {"C28H36N12": 1}, "dimensions_of_bonding": 0, "is_polar": false, "nearest_neighbours_Å": {"C–H": 1.08, "C–N": 1.33, "N–N": 1.33}, "neighbours": {"C1, C4, C5, C9, C13 and C14": "2 H at 1.09 to 1.11 Å (105 to 108° apart), 1 N at 1.45 to 1.47 Å and 1 C at 1.50 to 1.52 Å (N–C–C 111 to 116°)", "C2, C3, C11 and C12": "1 H at 1.08 Å and 2 C at 1.38 to 1.40 Å (C–C–C 117 to 118°)", "C6 and C8": "1 H at 1.09 Å, 1 N at 1.33 Å and 1 C at 1.39 Å (N–C–C 123°)", "C7 and C10": "1 N at 1.34 Å and 2 C at 1.40 to 1.50 Å", "H1, H2, H3, H4, H5, H6, H7, H8, H9, H10, H11, H12, H13, H14, H15, H16, H17 and H18": "1 C at 1.08 to 1.11 Å", "N1 and N2": "3 C at 1.45 to 1.47 Å", "N3, N4, N5 and N6": "1 N at 1.33 Å and 1 C at 1.33 to 1.34 Å (N–N–C 119 to 120°)"}, "lowest_mixture_of_other_formulas": [{"formula": "NH3", "space_group": "P2_13", "share_of_atoms": 0.632, "formation_energy_eV_per_atom": -0.365, "structure_is_from": "the Materials Project"}, {"formula": "C", "share_of_atoms": 0.368}], "energy_above_that_mixture_meV_per_atom": 267}, "structure": {"cell": {"a": 8.75, "b": 9.46, "c": 9.603, "alpha": 107.44, "beta": 92.15, "gamma": 115.95}, "sites": [["C", "2i", 0.0041, 0.2277, 0.4042], ["C", "2i", 0.1524, 0.3283, 0.0124], ["C", "2i", 0.1665, 0.3636, 0.883], ["C", "2i", 0.171, 0.3936, 0.4601], ["C", "2i", 0.1995, 0.7151, 0.7114], ["C", "2i", 0.268, 0.2799, 0.06], ["C", "2i", 0.2734, 0.8931, 0.4088], ["C", "2i", 0.2733, 0.9395, 0.1491], ["C", "2i", 0.292, 0.8893, 0.5635], ["C", "2i", 0.2971, 0.3497, 0.8102], ["C", "2i", 0.2966, 0.7809, 0.2898], ["C", "2i", 0.2993, 0.8062, 0.1558], ["C", "2i", 0.3174, 0.6336, 0.6935], ["C", "2i", 0.3188, 0.3729, 0.6629], ["H", "2i", -0.0048, 0.1548, 0.2876], ["H", "2i", 0.0054, 0.1509, 0.469], ["H", "2i", 0.0539, 0.3354, 0.0751], ["H", "2i", 0.0803, 0.3984, 0.8348], ["H", "2i", 0.0815, 0.6306, 0.7386], ["H", "2i", 0.1496, 0.4888, 0.4335], ["H", "2i", 0.2622, 0.8348, 0.8075], ["H", "2i", 0.2744, 0.38, 0.4045], ["H", "2i", 0.2625, 0.2456, 0.1587], ["H", "2i", 0.2733, 0.2477, 0.5789], ["H", "2i", 0.3109, 1.0095, 0.6439], ["H", "2i", 0.2772, 0.9706, 0.0489], ["H", "2i", 0.3206, 0.6829, 0.3052], ["H", "2i", 0.3276, 0.7308, 0.0616], ["H", "2i", 0.383, 0.6618, 0.8052], ["H", "2i", 0.422, 0.6906, 0.6358], ["H", "2i", 0.4102, 0.8802, 0.5855], ["H", "2i", 0.4589, 0.4416, 0.6641], ["N", "2i", 0.1481, 0.7452, 0.5807], ["N", "2i", 0.2233, 0.4514, 0.6218], ["N", "2i", 0.2453, 0.016, 0.3936], ["N", "2i", 0.244, 0.0387, 0.2634], ["N", "2i", 0.3913, 0.2697, 0.9868], ["N", "2i", 0.4068, 0.3061, 0.8632]], "relaxed_in": "r²SCAN+rVV10", "before_relaxation": {"source": "a measured one from the Crystallography Open Database", "space_group": "P-1", "cell": {"a": 8.858, "b": 9.614, "c": 9.656, "alpha": 106.41, "beta": 91.71, "gamma": 115.41}, "sites": [["C", "2i", 0.0096, 0.2357, 0.4081], ["C", "2i", 0.1512, 0.32, 0.0093], ["C", "2i", 0.1627, 0.354, 0.8805], ["C", "2i", 0.1689, 0.3982, 0.4635], ["C", "2i", 0.1897, 0.7067, 0.7103], ["C", "2i", 0.2712, 0.2805, 0.0593], ["C", "2i", 0.2759, 0.897, 0.4163], ["C", "2i", 0.2821, 0.9445, 0.1577], ["C", "2i", 0.286, 0.8881, 0.5688], ["C", "2i", 0.2949, 0.3476, 0.8089], ["C", "2i", 0.3016, 0.7883, 0.3001], ["C", "2i", 0.3061, 0.8131, 0.1674], ["C", "2i", 0.3082, 0.6274, 0.6937], ["C", "2i", 0.3156, 0.3729, 0.6625], ["H", "2i", 0.008, 0.1793, 0.3045], ["H", "2i", 0.011, 0.1663, 0.4662], ["H", "2i", 0.0639, 0.3233, 0.0628], ["H", "2i", 0.0832, 0.3809, 0.8413], ["H", "2i", 0.0837, 0.6341, 0.7361], ["H", "2i", 0.1484, 0.4817, 0.4371], ["H", "2i", 0.244, 0.8101, 0.7934], ["H", "2i", 0.2629, 0.3883, 0.4159], ["H", "2i", 0.2638, 0.2559, 0.1482], ["H", "2i", 0.2801, 0.2661, 0.5859], ["H", "2i", 0.2852, 0.9858, 0.6379], ["H", "2i", 0.2864, 0.9643, 0.0666], ["H", "2i", 0.3155, 0.6999, 0.3131], ["H", "2i", 0.3247, 0.7439, 0.0853], ["H", "2i", 0.3699, 0.6527, 0.7918], ["H", "2i", 0.3932, 0.6748, 0.6345], ["H", "2i", 0.3944, 0.8883, 0.5973], ["H", "2i", 0.4372, 0.4416, 0.664], ["N", "2i", 0.1446, 0.7417, 0.5808], ["N", "2i", 0.2174, 0.4499, 0.6236], ["N", "2i", 0.2509, 0.0195, 0.4001], ["N", "2i", 0.2535, 0.0435, 0.2688], ["N", "2i", 0.3962, 0.2757, 0.9881], ["N", "2i", 0.4089, 0.3112, 0.8622]]}}, "measured": ["Measured at 140 K: a = 8.858 Å, b = 9.614 Å, c = 9.656 Å, α = 106.41°, β = 91.71° and γ = 115.41° (Wilson et al., Inorganic chemistry, 2015; COD 4341960). The relaxed volume is 4.7% smaller. In the measured cell, the relaxed fractional coordinates put every atom but H within 0.12 Å of its measured place, and every H within 0.24 Å. A measured place of H is often rough, above all where it was found with X-rays, which hardly see H and put it too near the atom that it is bonded to."], "notes_on_the_results": {"notes": ["DFT reaches this structure both by itself and after a learned potential has taken the relaxation's first steps. No distortion of lower symmetry was looked for, except any that an order of spins or orbitals brings, so the crystal may be unstable against one.", "The strongest bonds, judged by their lengths, form separate C₂₈H₃₆N₁₂ groups, and the shortest contact between those is H–H at 2.20 Å. Between atoms other than H it is C–N at 3.18 Å.", "No moments survive from a start with parallel spins.", "The band gap is indirect, from the zone-boundary point k = (0, 0.5, 0) to the zone-boundary point k = (0, 0, 0.5). The least direct gap lies at the zone-boundary point k = (0, 0.5, 0). Here k is in the reciprocal axes of the conventional cell."]}, "run_times": {"relaxation_and_ground_state": ["The learned potential PET-MAD, first guess at the structure, which DFT may not use (76 atoms): 58 s on 4 vCPUs (AMD EPYC).", "r²SCAN+rVV10 single point, 2 runs (76 atoms, 18 k-points, spin-polarised): 11 to 36 s each on 16 vCPUs.", "r²SCAN+rVV10 relaxation, 4 runs (76 atoms): from 14 s (64 k-points, 2 steps) to 36 s (8 k-points, 12 steps) on 16 vCPUs, summing to 87 s.", "r²SCAN+rVV10 single point with band energies, 2 runs (76 atoms, 18 k-points): 9 s (bands at 30 k-points) and 40 s (bands at 96 k-points) on 16 vCPUs.", "Together these used 53 vCPU-minutes."]}}